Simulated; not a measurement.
{"formula": "LiIrSn4", "space_group": "I4/mcm", "property": "surface energy and work function", "of": {"face": "(1 0 1)", "termination": "half a plane of Li, with Sn at 0.13 Å beneath it as cut"}, "method": {"name": "r²SCAN on a slab", "program": "dft", "known_error": "In our r²SCAN tests, work functions were 0.2 eV too low on average and up to 0.7 (37 faces of 16 crystals), and five elements' mean surface energies within 21% of measurement; compounds' are untested."}, "notes": ["The surface stress is rough: in our test on one face of a metal, it went from 0.8 to 1.9 N/m with the mesh and the thickness.", "The cut leaves half of one plane on each side, and a face that ends in a whole plane can have very different values.", "The cut breaks 27.5 Sn–Sn (2.95 to 3.53 Å), 9.2 Ir–Sn (2.82 Å), 9.2 Li–Sn (2.93 Å) and 2.3 Li–Ir (2.85 Å) bonds per nm², for the two new faces together.", "The slab is bare and stoichiometric. A learned potential (PET-OMat) chose its cut and starting positions, from which r²SCAN relaxed it. A reconstruction may have been missed, and no other thickness was tried.", "The values leave out spin–orbit coupling."], "values": {"surface_energy_J_per_m2": 0.77, "work_function_eV": 3.77, "tensile_surface_stress_averaged_over_directions_N_per_m": 1.4, "outer_atoms_move_out_from_slab_middle_A": {"Li": 0.08}}, "structure": {"cell": {"a": 6.62, "c": 11.399}, "sites": [["Li", "4c", 0, 0, 0], ["Ir", "4a", 0, 0, 0.25], ["Sn", "16l", 0.1578, 0.6578, 0.135]], "relaxed_in": "r²SCAN", "starting_structure": "a measured one from the Crystallography Open Database", "slab": {"atoms": 48, "thickness_A": 11.4, "surface_cell": {"a": 7.38, "b": 11.92, "gamma": 96.9}}}, "ground_state": {"method": "r²SCAN", "program": "dft", "energy_above_hull_meV_per_atom": 0, "magnetic_order": "none"}, "notes_on_the_results": {"notes": ["Another cut of this face gives 0.87 J/m², as the mean of its two sides."]}, "run_times": {"this_property": ["The learned potential PET-OMat, first guess at the structure, which DFT may not use (12 atoms): 10 s on 4 vCPUs (AMD EPYC).", "The learned potential PET-OMat, screening and relaxations of candidate slabs, 3 runs (at most 112 atoms): from 44 s (1 face) to 4.6 min (14 faces) on 16 vCPUs, summing to 6.2 min.", "r²SCAN relaxation in a fixed cell, 4 runs (cell with vacuum): from 29 s (24 atoms, 36 k-points, 6 steps) to 2.0 min (48 atoms, 20 k-points, 7 steps) on 16 vCPUs (AMD EPYC), summing to 4.3 min.", "r²SCAN single point, 8 runs: from 26 s (12 atoms, 972 k-points) to 1.8 min (24 atoms, 480 k-points) on 16 vCPUs (AMD EPYC), summing to 7.3 min.", "Together these used 4.8 vCPU-hours.", "These runs were for 4 cuts of its faces together."]}}